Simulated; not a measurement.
{"formula": "Sc2ZrNi4Ge2Si2", "space_group": "Immm", "property": "Bader charges", "method": {"name": "r²SCAN, with Bader's analysis of the density", "program": "our DFT code", "known_error": "In our tests on over 100 crystals, our DFT code's and VASP's mean charges of an element differed by 0.01 e in the median, and by about 0.3 e at most, in perchlorates, where our DFT code's match a calculation with all the electrons."}, "notes": ["A Bader charge is not an oxidation state: in a salt it's usually smaller, and in an alloy it also counts how the atoms share the space.", "Our own script averages the atoms' charges, and gives any maximum of the density on a bond between two like atoms of a non-metal or metalloid to those atoms.", "Electrons between the atoms, as in an electride, count as an atom's unless the density has a maximum there."], "values": {"mean_charges_e": {"Sc": 1.57, "Zr": 1.56, "Ni": -0.53, "Ge": -1.11, "Si": -0.19}, "mean_basin_volumes_Å3": {"Sc": 10.2, "Zr": 14.4, "Ni": 13.5, "Ge": 20.5, "Si": 14.3}}, "structure": {"cell": {"a": 3.83, "b": 6.476, "c": 12.775}, "sites": [["Sc", "4i", 0, 0, 0.3723], ["Zr", "2b", 0, 0.5, 0.5], ["Ni", "8l", 0, 0.1963, 0.1818], ["Ge", "4g", 0, 0.3008, 0], ["Si", "4j", 0.5, 0, 0.2181]], "relaxed_in": "r²SCAN", "starting_structure": "a calculated one from the Open Quantum Materials Database"}, "ground_state": {"method": "r²SCAN", "program": "our DFT code", "energy_above_hull_meV_per_atom": 0, "magnetic_order": "none"}, "run_times": {"this_property": ["Our DFT code, r²SCAN single point with Bader charges (11 atoms, 648 k-points): 15 s on 16 vCPUs (AMD EPYC)."]}}